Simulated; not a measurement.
{"formula": "CoAs3", "space_group": "Im-3", "property": "the electronic and static permittivities, Born charges and optical vibrations at Γ", "method": {"name": "the dielectric response, starting from the crystal as relaxed in B3LYP", "program": "our DFT code", "as_run": ["Our DFT code calculated the response to a field and the vibrations at Γ by perturbation theory in B3LYP, for the relaxed crystal. The force constants come from a coarser k-mesh than usual, on which soft polar vibrations come out too soft."], "in_general": "Perturbation theory gives the electronic permittivity and, except in most magnets, the Born charges. Where it can't take the ground state's functional, another stands in. Harmonic vibrations give the ions' part. Against measurements, r²SCAN's electronic permittivity was typically 5% off (HSE06's 2%), at worst 31% high or 66% low, and the top frequency 3%. Across 120 crystals, r²SCAN's static permittivity was typically 4% off below 20, and 21% above. Our DFT code gives the electrons' response and force constants. A repeat uses VASP. Our own scripts take slopes where runs give only forces or Berry phases, impose symmetry and sum rules, find the modes, and apply Gonze and Lee's formulas."}, "caution": "Some of these results are doubtful; see the notes after them.", "structure": {"cell": {"a": 8.326}, "sites": [["Co", "8c", 0.25, 0.25, 0.25], ["As", "24g", 0, 0.1491, 0.3434]], "relaxed_in": "B3LYP", "starting_structure": "a measured one from the Crystallography Open Database"}, "values": {"electronic_permittivity": null, "static_permittivity": null, "refractive_index": null, "birefringence": null, "lowest_optical_vibration_at_Γ_in_cm⁻¹": null, "highest_vibration_at_Γ_without_the_longitudinal_shift_in_cm⁻¹": null, "highest_vibration_at_Γ_with_the_longitudinal_shift_in_cm⁻¹": null}, "notes_on_the_results": {"notes": ["Our DFT code calculated the response to a field and the vibrations at Γ by perturbation theory in B3LYP, for the relaxed crystal. The force constants come from a coarser k-mesh than usual, on which soft polar vibrations come out too soft.", "This tool's values are printed only as calculated, and are too unsure to count as results. The response to a field didn't converge with the k-points of our usual mesh, and no finer one was run.", "Electronic permittivity ε∞, with the ions held: 17.70. Well below the gap and above the vibrations, the mean gives a refractive index of 4.207.", "Born charges in e, as means over directions: Co −3.59, As +1.20 (principal values +0.17, +1.39 and +2.03).", "Static permittivity, with the ions free and the cell held: 21.2. Of the 3.46 that the ions add to the mean, 1.23 comes from the vibration at 162 cm⁻¹ (kinetic energy 88% As and 12% Co), 1.10 from that at 280 cm⁻¹ (78% Co and 22% As) and 0.65 from that at 305 cm⁻¹ (68% Co and 32% As). The polar vibrations' mean frequency, weighted by what each adds and taken over inverse squares, is 212 cm⁻¹. That leaves out those under 162 cm⁻¹, which together add only 0.09.", "Optical vibrations at Γ, without the longitudinal shift, run from 122 to 305 cm⁻¹, and number 45. The lowest one's kinetic energy is 98% As, and the highest one's 68% Co and 32% As. With the field that a long polar wave brings, the highest frequency in any direction is 314 cm⁻¹, and that vibration's kinetic energy is 75% Co and 25% As."], "on_the_method": {"caveats": ["This tool's values are printed only as calculated, and are too unsure to count as results."]}}, "run_times": {"this_calculation": ["Our DFT code, B3LYP DFPT Γ-point phonons with their ground state (16 atoms, 3×3×3 k-mesh): 9.3 min on 32 vCPUs (Intel Xeon).", "Our DFT code, B3LYP single point (16 atoms, 3×3×3 k-mesh): 34 s on 16 vCPUs (AMD EPYC).", "Our DFT code, B3LYP DFPT permittivity and Born charges with their ground state (16 atoms, 3×3×3 k-mesh): 3.6 min on 32 vCPUs (Intel Xeon).", "Together these used 7.0 vCPU-hours."]}}